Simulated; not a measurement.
{"formula": "CaLa3VO8", "space_group": "Cmcm", "property": "relaxed structure and formation energy", "method": {"name": "r²SCAN", "program": "dft", "known_error": "On oxides and halides in our tests, it missed measured formation enthalpies by 0.07 eV per atom and volumes by 1% on average. Its competing phases and elements may have used any of our builds. Put on one zero, their energies agreed within 0.13 meV per atom in nine of ten, but about one magnetic run in fifty ended in another state."}, "notes": ["A learned potential took the relaxation's first steps, and DFT finished it. No distortion of lower symmetry was looked for, except any that an order of spins or orbitals brings, so the crystal may be unstable against one.", "The hull is built from a list of measured and predicted phases of these elements, in the same method. Most of those were relaxed by a learned potential and then loosely by DFT, which in a few left the potential's cell as it was.", "In our tests the cohesive energies of 22 transition metals missed by 0.4 eV per atom on average, and a compound carries its elements' errors in proportion.", "A label such as La1 counts that element's sites, in the structure's order.", "Our list of phases has no other structure of this formula, so none was compared.", "In our tests on thirteen oxides of pentavalent V, the gap in r²SCAN was from 13% narrower than the measured one to 30% wider, and more often wider."], "structure": {"cell": {"a": 5.937, "b": 18.088, "c": 7.614}, "sites": [["Ca", "4c", 0, 0.2139, 0.25], ["La", "4c", 0, 0.0158, 0.25], ["La", "8f", 0, 0.3954, 0.5136], ["V", "4c", 0, 0.8028, 0.25], ["O", "8e", 0.2573, 0, 0], ["O", "8f", 0, 0.2485, 0.5626], ["O", "8g", 0.2439, 0.8554, 0.25], ["O", "8g", 0.2453, 0.1221, 0.25]], "relaxed_in": "r²SCAN", "before_relaxation": {"source": "a guess, made by putting other elements into another crystal's structure, and relaxing or resizing it with learned potentials", "space_group": "Cmcm", "cell": {"a": 5.94, "b": 18.139, "c": 7.585}, "sites": [["Ca", "4c", 0, 0.2138, 0.25], ["La", "4c", 0, 0.0162, 0.25], ["La", "8f", 0, 0.3959, 0.5134], ["V", "4c", 0, 0.8027, 0.25], ["O", "8e", 0.2574, 0, 0], ["O", "8f", 0, 0.2489, 0.5611], ["O", "8g", 0.2446, 0.8557, 0.25], ["O", "8g", 0.2461, 0.1215, 0.25]]}}, "values": {"formation_energy_eV_per_atom": -3.445, "energy_above_hull_meV_per_atom": 0, "cohesive_energy_eV_per_atom": 6.62, "band_gap_eV": 2.83, "gap_is_direct": false, "least_direct_gap_eV": 2.85, "density_g_per_cm3": 5.16, "volume_Å3_per_atom": 15.72, "magnetic_order": "none", "dimensions_of_bonding": 3, "is_polar": false, "nearest_neighbours_Å": {"V–O": 1.7, "Ca–O": 2.21, "La–O": 2.37}, "neighbours": {"Ca": "6 O (2 at 2.21, 2 at 2.46 and 2 at 2.98 Å) [CaO₆ octahedron, uneven bonds, angles 61 to 108°; 4 more O at 3.36 Å]", "La1": "8 O (2 at 2.41, 4 at 2.46 and 2 at 3.24 Å) [distorted LaO₈ cube]", "La2": "7 O at 2.37 to 2.68 Å", "V": "4 O (2 at 1.70 and 2 at 1.73 Å) [VO₄ tetrahedron, angles 107 to 114°]", "O1": "4 La (2 at 2.38 and 2 at 2.46 Å)", "O2": "1 V at 1.70 Å, 1 Ca at 2.46 Å and 1 La at 2.68 Å", "O3": "1 V at 1.73 Å, 3 La (2 at 2.62 and 1 at 3.24 Å) and 1 Ca at 2.98 Å", "O4": "1 Ca at 2.21 Å and 3 La (2 at 2.37 and 1 at 2.41 Å)"}, "shortest_distances_of_other_pairs_Å": {"Ca–V": 3.38, "Ca–La": 3.58, "La–La": 3.6, "La–V": 3.85}, "lowest_mixture_of_other_formulas": [{"formula": "La2O3", "space_group": "P-3m1", "share_of_atoms": 0.385, "formation_energy_eV_per_atom": -3.683, "structure_is_from": "the Materials Project"}, {"formula": "Ca2LaVO6", "space_group": "Cmc2_1", "share_of_atoms": 0.385, "formation_energy_eV_per_atom": -3.28, "structure_is_from": "our own calculations"}, {"formula": "LaVO4", "space_group": "I4_1/amd", "share_of_atoms": 0.231, "formation_energy_eV_per_atom": -3.287, "structure_is_from": "the Materials Project"}], "energy_above_that_mixture_meV_per_atom": -9}, "notes_on_the_results": {"notes": ["Through its 6 O, Ca shares faces with 2 La, an edge with 1 La, and corners with 6 La and 4 V. Through its 8 O, La1 shares edges with 1 Ca, 10 La and 1 V, and corners with 2 Ca. Through its 7 O, La2 shares a face with 1 Ca, edges with 7 La, and corners with 2 Ca and 3 V. Through its 4 O, V shares an edge with 1 La, and corners with 4 Ca and 6 La.", "The formation energy is relative to fcc Ca, double hcp La, bcc V and O₂ molecules.", "The LaVO₄ in the mixture lies 10 meV per atom below a measured form, which is in space group P2_1/c (COD 2300278).", "The relaxed crystal is itself among the listed phases, one built by analogy with a form of PbLa₃VO₈.", "No moments survive from a start with parallel spins.", "The band gap is indirect, from a point near k = (0, 1, 0.23) to Γ. The least direct gap lies at the zone-boundary point k = (0, 1, 0). Here k is in the reciprocal axes of the conventional cell."]}, "run_times": {"relaxation_and_ground_state": ["The learned potential PET-OMat, first guess at the structure, which DFT may not use (26 atoms): 14 s on 4 vCPUs (AMD EPYC).", "r²SCAN single point (26 atoms, 24 k-points, spin-polarised): 29 s on 4 vCPUs (AMD EPYC).", "r²SCAN single point (26 atoms, 120 k-points): 14 s on 16 vCPUs (AMD EPYC).", "r²SCAN relaxation (26 atoms, 24 k-points, 8 steps): 14 s on 16 vCPUs (AMD EPYC).", "r²SCAN single point with band energies, 2 runs (26 atoms, 24 k-points): 14 s (bands at 29 k-points) and 18 s (bands at 50 k-points) on 16 vCPUs (AMD EPYC).", "r²SCAN single point with band energies (26 atoms, 24 k-points, bands at 12 k-points): 22 s on 4 vCPUs (AMD EPYC).", "Together these used 20 vCPU-minutes."]}}